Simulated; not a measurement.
{"formula": "CsO2", "space_group": "C2/m", "property": "relaxed structure and ground state", "method": {"name": "B3LYP", "program": "dft", "in_general": "The crystal is relaxed with density functional theory in a plane-wave PAW code, using B3LYP, a hybrid functional that was fitted to molecules, with a fifth of exact exchange, with spin. DFT starts from a learned potential's guess (PET-MAD or PET-OMat) where that lies near the starting structure, and from the starting structure too where the guess goes far. A few collinear magnetic orders are tried wherever a moment survives, and the relaxation keeps the starting symmetry unless such an order lowers it. All this is at 0 K, for perfectly ordered crystals, without zero-point energy, spin–orbit coupling, a Hubbard U or long-range dispersion forces. Here r²SCAN relaxes each crystal first and searches its magnetic orders. B3LYP then relaxes it again on a coarser k-mesh, and its energy is corrected to the usual mesh by the change that r²SCAN shows between the two. In HSE06, where we tested it, that leaves an error of about 2 meV per atom in an insulator, and up to 20 in a metal. Where both functionals give a crystal no moments and a gap of over 0.15 eV, and r²SCAN shows that the coarser mesh displaces its structure, that is corrected in the same way."}, "structure": {"cell": {"a": 8.85, "b": 4.331, "c": 4.688, "beta": 121.71}, "sites": [["Cs", "2a", 0, 0, 0], ["O", "4i", 0.4118, 0, 0.4127]], "relaxed_in": "B3LYP", "starting_structure": "a calculated one from the Materials Project", "before_relaxation": {"space_group": "I4/mmm", "cell": {"a": 4.366, "c": 7.254}, "sites": [["Cs", "2a", 0, 0, 0], ["O", "4e", 0, 0, 0.4077]]}}, "values": {"volume_Å3_per_atom": 25.47, "density_g_per_cm3": 3.58, "formation_energy_eV_per_atom": -0.916, "band_gap_eV": 2.48, "least_direct_gap_eV": 2.7, "magnetic_order": "antiferromagnetic", "net_spin_moment_μB_per_formula_unit": 0.0, "largest_atomic_spin_moment_μB": 0.31}, "notes_on_the_results": {"notes": ["Relaxed CsO₂: space group C2/m, which is within 0.1 Å of space group Immm, 3 atoms in the primitive cell, 25.47 Å³ per atom, 3.58 g/cm³", "The crystal began in space group I4/mmm with 3 atoms in the primitive cell, and lost some of that symmetry.", "Neighbours: Cs has 10 O (2 at 3.10 and 8 at 3.26 Å). O has 1 O at 1.33 Å and 5 Cs (1 at 3.10 and 4 at 3.26 Å).", "Formation energy: −0.916 eV per atom, from bcc Cs (space group Im-3m) and O₂ molecules.", "Magnetism: antiferromagnetic, with no net moment. Spins are parallel out to 4.00 Å, and opposed in all of the O–O pairs at 4.03 Å and in none at 4.33 Å. The moments within atomic spheres, whose radii are about 0.4 of each atom's shortest bond and so grow with it, are O ±0.31 μB. r²SCAN searched the magnetic orders from six collinear starts, and its best with opposed spins was then relaxed in B3LYP, as were parallel spins. In B3LYP it lies 220 meV per O below them, give or take 30 on these k-meshes. Only one of the two has a gap, so they may differ in the state of their orbitals and not just in the coupling of their spins. r²SCAN ranked the orders without a gap, which changes the couplings, so an order that wasn't tried in B3LYP may lie lower. So that difference isn't given as the energy between orders. In r²SCAN itself, the best order with opposed spins lies 9.6 meV per O above parallel spins.", "r²SCAN had relaxed the crystal to 23.13 Å³ per atom.", "Band gap (B3LYP): 2.48 eV, indirect. The least direct gap is 2.70 eV. That is in the zone of the magnetic cell, which is twice as large as the crystal's primitive cell and folds its bands. On this structure r²SCAN's gap is 0.57 eV, and its least direct gap is 0.79 eV."]}, "run_times": {"this_calculation": ["r²SCAN single point, 11 runs: from 3 s (3 atoms, 245 k-points, light settings) to 44 s (3 atoms, 15×15×15 k-mesh, spin-polarised) on 4 vCPUs (Intel Xeon), summing to 2.1 min.", "r²SCAN single point, 3 runs (spin-polarised): from 15 s (12 atoms, 128 k-points, light settings) to 32 s (6 atoms, 1,728 k-points) on 16 vCPUs (AMD EPYC), summing to 63 s.", "r²SCAN relaxation (3 atoms, 600 k-points, spin-polarised, 5 steps): 45 s on 4 vCPUs (Intel Xeon).", "r²SCAN relaxation, 4 runs (spin-polarised): from 9 s (6 atoms, 288 k-points, 2 steps) to 26 s (6 atoms, 288 k-points, 10 steps) on 16 vCPUs (AMD EPYC), summing to 61 s.", "B3LYP single point, 3 runs (spin-polarised): from 45 s (6 atoms, 64 k-points) to 7.8 min (6 atoms, 256 k-points) on 16 vCPUs (AMD EPYC), summing to 9.4 min.", "B3LYP relaxation, 3 runs (spin-polarised): from 2.7 min (6 atoms, 100 k-points, 2 steps) to 24 min (6 atoms, 256 k-points, 11 steps) on 16 vCPUs (AMD EPYC), summing to 34 min.", "r²SCAN single point with band energies, 2 runs (6 atoms, 576 k-points, spin-polarised): 15 s (bands at 238 k-points) and 17 s (bands at 31 k-points) on 16 vCPUs (AMD EPYC).", "B3LYP single point with band energies (6 atoms, 64 k-points, bands at 3 k-points, spin-polarised): 70 s on 16 vCPUs (AMD EPYC).", "Together these used 13 vCPU-hours."]}}